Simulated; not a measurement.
{"formula": "Ca3(PO4)2", "space_group": "R-3m", "property": "point defect", "of": {"defect": "F on O's site", "site": ["O", "6c", 0, 0, 0.3233]}, "method": {"name": "HSE06 supercell at one k-point, with the atoms held where r²SCAN left them after a search in PBEsol, and corrected for its size", "program": "VASP 6.6.1, with our DFT code for the band gap and the permittivities, and pydefect 0.10.1 for the correction"}, "notes": ["Only the nearest neighbours are listed, so longer bonds may be left out.", "The remaining notes are on the crystal's structure and ground state.", "The measured crystal that matches it was made under high pressure, and may be only metastable at normal pressure.", "A real form can lie above another if it is made at high pressure or temperature. DFT can also misrank two forms, as r²SCAN puts rutile above anatase, and hcp Co above bcc.", "The gap in r²SCAN is typically 20 to 30% too narrow, by our tests."], "caution": "Some of these results are doubtful; see the notes after them.", "structure": {"cell": {"a": 5.245, "c": 18.638}, "sites": [["Ca", "3a", 0, 0, 0], ["Ca", "6c", 0, 0, 0.2032], ["P", "6c", 0, 0, 0.4051], ["O", "6c", 0, 0, 0.3233], ["O", "18h", 0.1602, 0.8398, 0.567]], "relaxed_in": "r²SCAN", "starting_structure": "a measured one from the Crystallography Open Database"}, "values": {"host_band_gap_eV": 7.48, "stable_charges": [1, -1], "transition_levels": [{"charges": "+1/-1", "above_valence_band_eV": 5.05, "below_conduction_band_eV": 2.43}]}, "ground_state": {"method": "r²SCAN", "program": "our DFT code", "energy_above_hull_meV_per_atom": 15, "magnetic_order": "none"}, "notes_on_the_results": {"notes": ["Charges from +1 to −1 were calculated, in a supercell of 78 atoms whose images lie 10.1 Å apart. There, at one mean-value k-point, away from Γ, VASP relaxed ten defect structures with PBEsol, and then, with r²SCAN, the best at each charge that the defect held. A relaxation stops, often at its first step in the second functional, once it is predicted to gain under 4 meV more in the first or 8 meV in the second, and that gain is counted. One that runs out of steps may have up to 50 meV left. The size correction (after Kumagai and Oba) uses a static permittivity of 9 to 35 by axis. Of two sites it is on the one that is lowest at a charge of +1, by 0.16 eV in PBEsol. Its other charges were started only there, and on another site its levels may differ.", "VASP then ran HSE06 on three of the defect's structures and on the perfect cell, with the atoms held. Those are the states that were stable in r²SCAN or might become so, and the hybrid hasn't tested any other charge. The valence-band top is the perfect cell's highest level, moved by r²SCAN's step from its k-point to the true top, and the gap of 7.5 eV is HSE06's by our DFT code.", "As the Fermi level rises through the gap, the defect's charge goes from +1 to −1. (+1/−1) lies 5.05 eV above the valence-band top and 2.43 eV below the conduction-band bottom. It takes more than one electron at once (negative U), and there the charge 0 lies 0.83 eV higher.", "Counting from the valence-band top, the study from r²SCAN's energies, in the same gap, has (+1/−1) at 5.01 eV.", "At a charge of +1, it has 1 P at 1.62 Å and 1 Ca at 2.39 Å, where O had 1 P at 1.52 Å and 1 Ca at 2.24 Å. At a charge of −1, it has 2 Ca at 2.10 to 2.18 Å, 1 O at 2.39 Å and 2 P at 2.47 to 2.55 Å, where O had 1 P at 1.52 Å and 1 Ca at 2.24 Å, and lies 1.2 Å off the site.", "HSE06 often makes so wide a gap too narrow, by a few tenths of an eV or, in the widest, by over 2 eV, so levels may lie further from one edge or both than is given, and one just inside the true gap may be missed.", "The remaining notes are on the crystal's structure and ground state.", "The crystal lies 15 meV per atom above another structure of this formula, one from the Materials Project in space group R3."], "on_the_method": {"known_error": "Twenty donors' levels were 0.13 eV from measured ones on average, but the eight deeper than 0.1 eV were 0.3 off and the worst 1.2."}}, "run_times": {"this_property": ["Our DFT code, r²SCAN single point (13 atoms, 108 k-points): 6 s on 4 vCPUs (Intel Xeon).", "Our DFT code, HSE06 single point with band energies (13 atoms, 36 k-points, bands at 1 k-point): 14 s on 16 vCPUs (AMD EPYC).", "Our DFT code, r²SCAN single point with band energies (13 atoms, 196 k-points, bands at 4 k-points): 7 s on 4 vCPUs (Intel Xeon).", "Our DFT code, r²SCAN DFPT Γ-point phonons, permittivity and Born charges with their ground state (13 atoms, 108 k-points, further k-points of its own for the field's response): 18 s on 16 vCPUs (AMD EPYC).", "pydefect, finite-size charge corrections, 11 runs: 2 to 4 s each on 4 vCPUs, summing to 27 s.", "Its runs, timed or not, include those on the perfect crystal, and the semilocal search for the defect's structures."]}}